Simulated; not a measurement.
{"what": "Decomposition of CH3Br in the gas", "formula": "CH3Br", "about": "The first step by which one uncharged molecule falls into two, in the gas, which competes with atomic layer deposition. Routes of several steps, chains of radicals, reactions between molecules and those on surfaces weren't searched, and any of them can be far faster. The molecule is a precursor, a co-reactant or a possible by-product of a cycle that deposits a conductor, and may never have been made. Formulas show which atoms are joined, and no multiple bonds.", "method": {"program": "The DFT code, in Gaussian basis sets, with all electrons and scalar relativity (X2C), but for the values that are marked as in plane waves.", "search": "The learned potential OrbMol-v2 searched each species' shapes, conformers and spins. It also ranked the breaking of every bond outside a ring, and the usual eliminations, in which an atom or group moves through a ring of up to six to another that then leaves. It sought the saddles of up to six with low products. DFT followed the loss of each ligand from a metal, and what the potential found likeliest of the rest. Retro-ene steps, those that break two bonds of a ring, and most within one alkyl group weren't searched.", "structures": "The lowest few forms of each low spin, and the saddles, were relaxed in PBE0-D3(BJ), which also gave the harmonic vibrations. That used x2c-TZVPPall on C and H, and the energies' basis on other atoms.", "energies": "Single points on those structures, each with a search for lower electronic states, in x2c-TZVPPall (quadruple zeta from K on) with added diffuse functions, and with no counterpoise correction. Open shells are unrestricted, and so is a singlet where that lowers it. Each species has the spin that is lowest in ωB97M-V, which is the main method, and a saddle has the molecule's. ωB97M(2) is a double hybrid, which can fail badly for a partly filled d shell.", "CCSD(T)": "On restricted Hartree–Fock orbitals, in x2c-TZVPPall, plus MP2's change on going to x2c-QZVPPall with added diffuse functions. Hf to Hg instead have cc-pwCVTZ-PP and cc-pwCVQZ-PP, with core potentials. The valence is correlated, with any shells just under it. It isn't extrapolated to a complete basis.", "plane_waves": "Four functionals that are used on metals' surfaces are shown for comparison, and enter no rate. They are PAW single points on the same structures and spins, with 10 Å or more between periodic images, and cutoffs centred on 510 or 570 eV. RPBE has no dispersion, and optB88-vdW is close kin to rev-vdW-DF2, so their agreement shows little.", "thermal_terms": "An ideal gas of rigid rotors with unscaled harmonic vibrations, in one conformer. The entropy of modes under about 100 cm⁻¹ is damped by Grimme's formula. All the methods share these terms, and the spin–orbit shift.", "charges_and_bond_orders": "Intrinsic charges come from the DFT code's own form of intrinsic atomic orbitals, and bond orders are Wiberg–Mayer indices in similar orbitals.", "rates": "A channel with a saddle has transition-state theory's rate, with no tunnelling. One without is a rough ceiling, as no path was calculated: the equilibrium constant, times the rate at which its products would rejoin at every collision of hard spheres 5 Å across. That ceiling and kT/h cap every channel. A barrier to rejoining, a change of spin or the need to line up can make the real rate lower by powers of ten. Each is then slowed to 100 Pa of N2 by Lindemann and Hinshelwood's formula, with strong collisions and harmonic states. They're forward rates alone, and an error of 10 kJ/mol changes one 8-fold at 300 °C. The shared entropies' error can be tenfold too, and isn't in the spread."}, "check_against_measurements": "On 36 measured main-group bond enthalpies (nearly all to H, halogens or alkyls, and none of them to Ga or In), ωB97M-V is off by a mean of 10 kJ/mol (3.1%), and passes the marks that were set beforehand. Against 5 measured rates of silanes' and aluminium alkyls' eliminations at high pressure, the rates were off by a mean factor of 18.1 in ωB97M-V, 19.8 in PBE0-D3(BJ) and 86.0 in r²SCAN-D4. As free-energy barriers, in ωB97M-V, 8 differences between them of over 0.2 eV (0.68 on average) were 29% off, and 100% had the right sign. So ωB97M-V missed our pass mark (tenfold, with differences under 50% off and 85% right in sign). No transition metal's rate was checked, nor the slowing at low pressure.", "searched": {"starts_of_the_molecule": 16, "channels_ranked_by_the_learned_potential": 3, "saddles_sought": 0, "saddles_that_it_found": 0}, "channels": [{"reaction": "CH3Br → CH3 + Br", "how": "a covalent bond breaks", "products_less_the_molecule": {"enthalpy_at_298_K_kJ_per_mol": {"ωB97M-V": 285.3, "PBE0-D3(BJ)": 289.2, "r²SCAN-D4": 276.4, "ωB97M(2)": 293.0, "CCSD(T)": 287.4}, "agreement": "They agree on its sign, and span 17 kJ/mol, or 6% of ωB97M-V's.", "the_same_in_plane_waves": {"rev-vdW-DF2": 297.2, "r²SCAN+rVV10": 278.9, "optB88-vdW": 289.4, "RPBE": 272.0}, "spin–orbit_shift_within_those_kJ_per_mol (only degenerate radicals' and atoms' first-order lowering)": -15.4, "PBE0-D3(BJ)_entropy_at_298_K_and_1_bar_J_per_mol_K": 124}, "ceiling_on_the_forward_rate_at_300_°C": {"log10_per_s_in_100_Pa_of_N2": {"ωB97M-V": -13.5, "PBE0-D3(BJ)": -13.9, "r²SCAN-D4": -12.8, "ωB97M(2)": -14.2, "CCSD(T)": -13.7}, "in_ωB97M-V": {"at_high_pressure": {"log10_per_s": -9.4, "Arrhenius_energy_kJ_per_mol": 286, "log10_of_the_prefactor_per_s": 16.7}, "log10_of_the_share_of_10_Pa_of_this_reactant_that_this_step_alone_would_split_at_equilibrium": -7.7}}}], "these_channels_together": {"conditions": "10 Pa of the vapour in 100 Pa of N2. In ωB97M-V at 300 °C the fastest is CH3Br → CH3 + Br, which has only a ceiling. It's for single molecules, with no oligomer counted.", "fastest_of_them_at_300_°C": "the same in every method", "log10_of_the_ceiling_on_the_forward_rate_per_s": {"100 °C": {"ωB97M-V": -27.1, "PBE0-D3(BJ)": -27.6, "r²SCAN-D4": -25.9, "ωB97M(2)": -28.1, "CCSD(T)": -27.4}, "200 °C": {"ωB97M-V": -18.9, "PBE0-D3(BJ)": -19.3, "r²SCAN-D4": -18.0, "ωB97M(2)": -19.7, "CCSD(T)": -19.1}, "300 °C": {"ωB97M-V": -13.5, "PBE0-D3(BJ)": -13.9, "r²SCAN-D4": -12.8, "ωB97M(2)": -14.2, "CCSD(T)": -13.7}, "400 °C": {"ωB97M-V": -9.8, "PBE0-D3(BJ)": -10.1, "r²SCAN-D4": -9.2, "ωB97M(2)": -10.3, "CCSD(T)": -9.9}}, "spread_across_methods_in_powers_of_ten": {"100 °C": 2.2, "200 °C": 1.7, "300 °C": 1.4, "400 °C": 1.1}, "°C_at_which_the_ceiling_on_the_forward_rate_reaches_0.01_per_s": {"ωB97M-V": "over 800", "PBE0-D3(BJ)": "over 800", "r²SCAN-D4": 770, "ωB97M(2)": "over 800", "CCSD(T)": "over 800"}, "°C_at_which_CH3Br → CH3 + Br_alone_would_split_1%_of_10_Pa_of_its_reactant_at_equilibrium": {"ωB97M-V": 735, "PBE0-D3(BJ)": 750, "r²SCAN-D4": 705, "ωB97M(2)": 760, "CCSD(T)": 745}}, "species": [{"species": "CH3Br", "spin_in_ωB97M-V": "singlet", "in_PBE0-D3(BJ)": {"bond_lengths_Å": {"C–H": [1.08], "C–Br": [1.93]}, "dipole_moment_D": 1.84, "highest_filled_level_eV": -7.93, "orbital_gap_eV": 7.49, "zero_point_energy_kJ_per_mol": 97.7, "entropy_at_298_K_J_per_mol_K": 246, "atoms_Å": "C 0.000 0.000 0.000; H 0.418 0.994 0.124; H -1.001 0.048 -0.416; H 0.646 -0.621 -0.612; Br -0.123 -0.814 1.748"}}, {"species": "Br", "spin_in_ωB97M-V": "doublet"}, {"species": "CH3", "spin_in_ωB97M-V": "doublet", "in_PBE0-D3(BJ)": {"bond_lengths_Å": {"C–H": [1.08]}, "atoms_Å": "C 0.000 0.000 0.000; H 0.208 0.568 0.894; H -0.318 -1.029 0.076; H 0.110 0.460 -0.970"}}], "relaxed_again_in_plane_waves": {"method": "From the same search, relaxed in rev-vdW-DF2 with the spin held, and with vibrations by finite differences. Its entropy is harmonic, at 1 bar, with softer modes raised to 50 cm⁻¹.", "species": [{"species": "CH3Br", "in_rev-vdW-DF2": {"spin": "singlet", "entropy_at_298_K_J_per_mol_K": 246, "wavenumbers_cm⁻¹_(imaginary_as_negative)": "586 931 932 1280 1426 1426 2996 3102 3103"}}]}, "run_times": ["search over shapes, conformers and spins, with the learned potential OrbMol-v2, 2 runs (4 to 5 atoms): 11 to 16 s each on 4 vCPUs (AMD EPYC).", "rev-vdW-DF2 relaxations and vibrations in plane waves, in the DFT code (5 atoms): 186 s on 8 vCPUs (AMD EPYC).", "single points in four functionals in plane waves, in the DFT code, 4 runs (1 to 5 atoms): 46 to 257 s each on 8 vCPUs (AMD EPYC).", "PBE0-D3(BJ) relaxations and vibrations, in the DFT code, 3 runs (1 to 5 atoms): 6 to 35 s each on 4 vCPUs (AMD EPYC).", "single points in four functionals, with PBE0's charges and bond orders, in the DFT code, 3 runs (1 to 5 atoms): 5 to 17 s each on 4 vCPUs (AMD EPYC).", "survey of the ways to fall apart, with the learned potential OrbMol-v2 (5 atoms): 26 s on 4 vCPUs (AMD EPYC).", "CCSD(T) in a triple-zeta basis, and MP2 in a quadruple-zeta one, in the DFT code, 3 runs (1 to 5 atoms): 4 to 8 s each on 4 vCPUs (AMD EPYC)."]}